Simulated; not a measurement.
{"formula": "Bi2(SeO3)2(SeO4)", "space_group": "C2/c", "property": "dielectric response", "method": {"name": "r²SCAN perturbation theory, at 0 K", "program": "dft", "known_error": "In our tests of r²SCAN on salts of Pb or Bi, without spin–orbit coupling, the static permittivity was typically 17% from the measured one and up to 68% (12 crystals), and no electronic permittivity under 10 was compared with a measurement."}, "notes": ["The indices and the reflectance, at normal incidence, hold well below the gap and above the vibrations, and the polarisability is by Clausius and Mossotti's relation. A single permittivity is a mean over directions, and the single index and the reflectance follow from the mean electronic permittivity. The principal indices are listed lowest first, and the birefringence is their spread.", "Tensors have x along a and y in the plane of a and b, and a Born tensor is that of the atom at its site's listed position, with a row for each direction of the field. An element's sites are numbered in the structure's order.", "The listed frequencies are harmonic, at Γ and transverse, with each degenerate set given once. Stability away from Γ wasn't calculated.", "The remaining notes are on the crystal's structure and ground state.", "With spin–orbit coupling a gap in r²SCAN is usually too narrow, so it needn't be nearer the real one than the gap without."], "caution": "The crystal's structure or ground state is in some doubt; see the notes after the results.", "structure": {"cell": {"a": 16.002, "b": 7.569, "c": 8.092, "beta": 113.03}, "sites": [["Bi", "8f", 0.18, 0.1535, 0.1506], ["Se", "4e", 0, 0.8922, 0.25], ["Se", "8f", 0.1262, 0.4273, 0.4671], ["O", "8f", 0.0195, 0.227, 0.9318], ["O", "8f", 0.0927, 0.0133, 0.3052], ["O", "8f", 0.1297, 0.3748, 0.2653], ["O", "8f", 0.1913, 0.2715, 0.6112], ["O", "8f", 0.2052, 0.3993, 0.0183]], "relaxed_in": "r²SCAN", "starting_structure": "a measured one from the Crystallography Open Database"}, "values": {"static_permittivity": 16.2, "electronic_permittivity": 4.01, "ionic_permittivity": 12.1, "refractive_index": 2.0, "principal_refractive_indices": [1.915, 1.995, 2.097], "birefringence": 0.183, "reflectance_below_the_gap": 0.112, "electronic_polarisability_Å3_per_formula_unit": 27.0, "static_permittivity_tensor": [[14.1, 0, -0.6], [0, 12.0, 0], [-0.6, 0, 22.4]], "electronic_permittivity_tensor": [[3.67, 0, -0.03], [0, 3.98, 0], [-0.03, 0, 4.4]], "born_charges_e": [{"site": "Bi", "mean": 4.7, "tensor": [[4.49, 0.5, -0.18], [0.22, 4.48, -0.27], [-0.07, 0.54, 5.13]]}, {"site": "Se1", "mean": 3.78, "tensor": [[3.87, 0, 1.56], [0, 3.26, 0], [0.19, 0, 4.21]]}, {"site": "Se2", "mean": 3.14, "tensor": [[1.79, -0.17, -0.32], [0.39, 3.45, 0.5], [0.07, -0.14, 4.18]]}, {"site": "O1", "mean": -1.77, "tensor": [[-1.54, 0.09, -0.64], [0.09, -1.35, -0.47], [-0.49, -0.45, -2.41]]}, {"site": "O2", "mean": -1.89, "tensor": [[-2.53, -1.03, -0.19], [-1.02, -1.53, 0.26], [0.01, 0.16, -1.6]]}, {"site": "O3", "mean": -2.1, "tensor": [[-1.35, 0.46, 0.72], [0.75, -1.8, -1.04], [1.44, -1.08, -3.15]]}, {"site": "O4", "mean": -1.85, "tensor": [[-1.18, -0.05, -0.65], [0.51, -1.68, 0.74], [-1.32, 0.57, -2.7]]}, {"site": "O5", "mean": -2.12, "tensor": [[-1.61, -0.29, 0.47], [0.99, -3.2, 0.64], [0.25, 0.71, -1.55]]}], "infrared_active_frequencies_cm-1": [44, 48, 69, 70, 99, 103, 108, 112, 123, 137, 139, 153, 162, 168, 182, 191, 205, 230, 242, 254, 268, 283, 353, 367, 378, 384, 394, 404, 423, 440, 462, 488, 590, 599, 711, 743, 799, 812, 837, 840, 853, 879], "permittivity_that_each_adds": [0.04, 1.0, 1.57, 0.2, 1.01, 1.49, 0.01, 1.95, 0.89, 0.53, 0.24, 0.16, 0.06, 0.11, 0.01, 0.13, 0.07, 0.08, 0.06, 0.03, 0.11, 0.02, 0.09, 0.37, 0.09, 0.29, 0.02, 0.07, 0.03, 0.16, 0.01, 0.12, 0.47, 0.04, 0.37, 0.0, 0.04, 0.03, 0.07, 0.0, 0.03, 0.07], "other_optical_frequencies_cm-1": [47, 52, 55, 61, 71, 84, 86, 88, 91, 110, 118, 126, 135, 149, 150, 158, 164, 176, 190, 203, 244, 253, 264, 272, 280, 360, 372, 392, 398, 401, 406, 414, 456, 465, 475, 620, 660, 682, 697, 805, 811, 834, 850, 851, 877], "highest_polar_longitudinal_frequency_cm-1": 914}, "ground_state": {"method": "r²SCAN", "program": "dft", "energy_above_hull_meV_per_atom": 0, "magnetic_order": "none"}, "notes_on_the_results": {"notes": ["Of the 12.1 that the ions add to the mean permittivity, 1.95 comes from the vibration at 112 cm⁻¹ (kinetic energy 44% O, 32% Bi and 24% Se), 1.57 from that at 69 cm⁻¹ (77% O and 15% Bi) and 1.49 from that at 103 cm⁻¹ (42% Bi, 30% Se and 28% O). The lowest vibration that adds 0.1 or more is at 48 cm⁻¹ (40% O, 35% Se and 25% Bi), and adds 1.00. The polar vibrations' mean frequency, weighted by what each adds and taken over inverse squares, is 95 cm⁻¹.", "The lowest optical vibration's kinetic energy is 67% Bi, 17% O and 16% Se, and the highest one's 79% O and 21% Se.", "The structure's symmetry forbids piezoelectricity.", "The remaining notes are on the crystal's structure and ground state.", "The ground state's band edges weren't searched for again with spin–orbit coupling, so its gap with that may be too wide.", "Without spin–orbit coupling, a wide gap in r²SCAN of an oxide of Bi is typically within about 10% of the measured edge of absorption."]}, "run_times": {"this_property": ["r²SCAN DFPT Γ-point phonons, permittivity and Born charges with their ground state (30 atoms, 3×3×3 k-mesh, 4×4×4 k-mesh for the field's response in a reduced basis): 37 min on 16 vCPUs (Intel Xeon)."]}}